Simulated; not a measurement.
{"formula": "La2HfO5", "space_group": "Cmcm", "property": "effective masses", "method": {"name": "r²SCAN without spin–orbit coupling or phonons, as the bare bands' conductivity masses, averaged over each edge's carriers at 300 K", "program": "The DFT code and BoltzTraP2 26.3.1", "known_error": "In our tests against HSE06 with spin–orbit coupling, r²SCAN's mean masses were 8% off for the electrons of 12 semiconductors and 13% off for the holes of nine, which were mostly too light."}, "notes": ["A carrier's mass is the harmonic mean over directions.", "The distance to the next band is the least at one k-point, among the states within 0.1 eV of the edge.", "Coordinates of k are in the reciprocal axes of the conventional cell.", "The remaining notes are on the crystal's structure and ground state.", "The gap in r²SCAN is typically 20 to 30% too narrow, by our tests."], "caution": "The crystal's structure or ground state is in some doubt; see the notes after the results.", "structure": {"cell": {"a": 4.194, "b": 12.028, "c": 11.141}, "sites": [["La", "8f", 0, 0.1386, 0.0719], ["Hf", "4c", 0, 0.8311, 0.25], ["O", "4c", 0, 0.2839, 0.25], ["O", "8f", 0, 0.0504, 0.6204], ["O", "8f", 0, 0.2807, 0.5966]], "relaxed_in": "r²SCAN", "starting_structure": "a calculated one from the Materials Project"}, "values": {"electron_mass_mₑ": 0.62, "electron_masses_by_direction_mₑ": {"along c": 0.48, "along a": 0.7, "along b": 0.75}, "electron_density_of_states_mass_mₑ": 0.62, "effective_density_of_conduction_states_at_300_K_per_cm3": 1.2e+19, "conduction_bottom_at": "Γ", "distance_to_the_next_conduction_band_eV": 0.87, "hole_mass_mₑ": 2.7, "hole_masses_by_direction_mₑ": {"along c": 1.7, "along a": 3.3, "along b": 4.8}, "hole_density_of_states_mass_mₑ": 6.1, "effective_density_of_valence_states_at_300_K_per_cm3": 3.8e+20, "valence_top_at": "near k = (0.27, 0.67, 0)", "distance_to_the_next_valence_band_eV": 0.0}, "ground_state": {"method": "r²SCAN", "program": "dft", "energy_above_hull_meV_per_atom": 107, "magnetic_order": "none"}, "notes_on_the_results": {"notes": ["The remaining notes are on the crystal's structure and ground state.", "Another structure of this formula, one from the Materials Project in space group Pnma, lies 80 meV per atom below the crystal."]}, "run_times": {"this_property": ["r²SCAN single point with band energies, 5 runs (16 atoms, 40 k-points): from 10 s (bands at 50 k-points) to 31 s (bands at 320 k-points) on 16 vCPUs (AMD EPYC), summing to 1.8 min.", "r²SCAN single point with band energies, 2 runs (16 atoms, 40 k-points): 10 s (bands at 1 k-point) and 15 s (bands at 10 k-points) on 4 vCPUs (AMD EPYC).", "BoltzTraP2, band interpolation and Boltzmann transport (16 atoms, 7 bands, 544 irreducible k-points): 17 s on 4 vCPUs (AMD EPYC).", "Together these used 32 vCPU-minutes."]}}